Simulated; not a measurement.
{"formula": "FeP3", "space_group": "P-1", "property": "band gap under pressure", "method": {"name": "r²SCAN, from cells of slightly less and more volume with the shape and atoms relaxed, at 0 K", "program": "dft", "known_error": "In our tests of r²SCAN on nine mostly stiff crystals without moments, the gap's dE/d ln V was on average 1.0 eV from the measured one and its dE/dP 7 meV per GPa, though a soft crystal's error per GPa can be many times that."}, "notes": ["The remaining notes are on the crystal's structure and ground state.", "r²SCAN puts the magnetic metals Cr, Fe and Co too low in energy beside many of their compounds, so one that has been made can seem unstable, most of all where that element is among its competing phases."], "structure": {"cell": {"a": 5.659, "b": 5.735, "c": 7.854, "alpha": 111.43, "beta": 97.2, "gamma": 106.74}, "sites": [["Fe", "2i", 0.2236, 0.0878, 0.4576], ["Fe", "2i", 0.2737, 0.803, 0.8716], ["P", "2i", 0.1482, 0.3711, 0.1554], ["P", "2i", 0.1708, 0.0615, 0.7262], ["P", "2i", 0.1893, 0.5059, 0.5648], ["P", "2i", 0.3027, 0.4795, 0.9427], ["P", "2i", 0.3312, 0.0897, 0.1783], ["P", "2i", 0.3539, 0.7395, 0.4163]], "relaxed_in": "r²SCAN", "starting_structure": "a guess, made by putting other elements into another crystal's structure, and relaxing or resizing it with learned potentials"}, "values": {"gap_slope_with_pressure_meV_per_GPa": 7.0, "gap_slope_with_log_volume_eV": -1.07, "least_direct_gap_slope_with_log_volume_eV": -1.26, "hydrostatic_bulk_modulus_GPa": 152}, "ground_state": {"method": "r²SCAN", "program": "dft", "energy_above_hull_meV_per_atom": 28, "band_gap_eV": 0.9, "magnetic_order": "none"}, "notes_on_the_results": {"notes": ["With 2% less and more volume (steps of 0.02 in ln V), and the shape and atoms relaxed, the pressure changes by +3.19 and −2.91 GPa, which is a bulk modulus of 152 GPa. Each 1% of volume changes a by 0.35%, b by 0.33% and c by 0.32%, and the angles too.", "The r²SCAN gap changes by +21 meV when squeezed and by −21 meV when stretched, so dE/d ln V is −1.07 eV and dE/dP is 7.0 meV per GPa.", "The least direct gap changes by +25 meV when squeezed and by −25 meV when stretched, so its dE/d ln V is −1.26 eV and its dE/dP is 8.3 meV per GPa.", "The remaining notes are on the crystal's structure and ground state.", "At its size, the gap in r²SCAN is typically 20 to 40% too narrow, by our tests, and can be under half the real one."]}, "run_times": {"this_property": ["r²SCAN relaxation in a fixed cell, 9 runs (16 atoms, 196 k-points): from 20 s (3 steps) to 34 s (5 steps) on 16 vCPUs (AMD EPYC), summing to 4.2 min.", "r²SCAN single point with band energies, 3 runs (16 atoms, 120 k-points): from 11 s (bands at 78 k-points) to 13 s (bands at 98 k-points) on 16 vCPUs (AMD EPYC), summing to 35 s.", "Together these used 76 vCPU-minutes."]}}